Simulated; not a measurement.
{"formula": "K3Al2(PO4)3", "space_group": "Pna2_1", "property": "electric field gradients and quadrupole couplings", "method": {"name": "r²SCAN", "program": "dft", "known_error": "In our tests on 74 crystals, 83 quadrupole couplings of various elements lay typically 10% from the measured ones, and within 25% four times in five, though small ones can be far off."}, "notes": ["The gradients are for atoms at rest. Vzz is the tensor's principal value of largest size. A coupling is the size of eQVzz/h, for the isotope's tabulated quadrupole moment Q (Stone, IAEA, INDC(NDS)-0833, 2021). A site's number counts its element's sites in the structure's order.", "The remaining notes are on the crystal's structure and ground state.", "The gap in r²SCAN is typically 20 to 30% too narrow, by our tests."], "values": {"sites": {"K1": {"Vzz_1e21_V_per_m2": -1.68, "asymmetry": 0.69, "isotope": "39K", "quadrupole_coupling_size_MHz": 2.45, "highest_NQR_line_MHz": 1.32}, "K2": {"Vzz_1e21_V_per_m2": -0.34, "asymmetry": 0.66, "isotope": "39K", "quadrupole_coupling_size_MHz": 0.488, "highest_NQR_line_MHz": 0.261}, "K3": {"Vzz_1e21_V_per_m2": -1.53, "asymmetry": 0.56, "isotope": "39K", "quadrupole_coupling_size_MHz": 2.23, "highest_NQR_line_MHz": 1.17}, "Al1": {"Vzz_1e21_V_per_m2": -0.47, "asymmetry": 0.76, "Vzz_axis": "at 16° to its shortest bond (to O)", "isotope": "27Al", "quadrupole_coupling_size_MHz": 1.66, "highest_NQR_line_MHz": 0.457}, "Al2": {"Vzz_1e21_V_per_m2": -0.96, "asymmetry": 0.73, "Vzz_axis": "towards a neighbouring O", "isotope": "27Al", "quadrupole_coupling_size_MHz": 3.4, "highest_NQR_line_MHz": 0.941}, "P1": {"Vzz_1e21_V_per_m2": -3.39, "asymmetry": 0.12}, "P2": {"Vzz_1e21_V_per_m2": -4.02, "asymmetry": 0.14}, "P3": {"Vzz_1e21_V_per_m2": -4.74, "asymmetry": 0.66}, "O1": {"Vzz_1e21_V_per_m2": 9.82, "asymmetry": 0.25, "isotope": "17O", "quadrupole_coupling_size_MHz": 6.08, "highest_NQR_line_MHz": 1.8}, "O2": {"Vzz_1e21_V_per_m2": 10.5, "asymmetry": 0.11, "isotope": "17O", "quadrupole_coupling_size_MHz": 6.48, "highest_NQR_line_MHz": 1.94}, "O3": {"Vzz_1e21_V_per_m2": 9.72, "asymmetry": 0.19, "isotope": "17O", "quadrupole_coupling_size_MHz": 6.02, "highest_NQR_line_MHz": 1.79}, "O4": {"Vzz_1e21_V_per_m2": 7.81, "asymmetry": 0.12, "isotope": "17O", "quadrupole_coupling_size_MHz": 4.83, "highest_NQR_line_MHz": 1.45}, "O5": {"Vzz_1e21_V_per_m2": 9.36, "asymmetry": 0.29, "isotope": "17O", "quadrupole_coupling_size_MHz": 5.8, "highest_NQR_line_MHz": 1.71}, "O6": {"Vzz_1e21_V_per_m2": 7.61, "asymmetry": 0.08, "isotope": "17O", "quadrupole_coupling_size_MHz": 4.71, "highest_NQR_line_MHz": 1.41}, "O7": {"Vzz_1e21_V_per_m2": 9.72, "asymmetry": 0.12, "isotope": "17O", "quadrupole_coupling_size_MHz": 6.02, "highest_NQR_line_MHz": 1.8}, "O8": {"Vzz_1e21_V_per_m2": 7.77, "asymmetry": 0.08, "isotope": "17O", "quadrupole_coupling_size_MHz": 4.81, "highest_NQR_line_MHz": 1.44}, "O9": {"Vzz_1e21_V_per_m2": 9.5, "asymmetry": 0.31, "isotope": "17O", "quadrupole_coupling_size_MHz": 5.88, "highest_NQR_line_MHz": 1.73}, "O10": {"Vzz_1e21_V_per_m2": 10.1, "asymmetry": 0.1, "isotope": "17O", "quadrupole_coupling_size_MHz": 6.25, "highest_NQR_line_MHz": 1.87}, "O11": {"Vzz_1e21_V_per_m2": 9.9, "asymmetry": 0.21, "isotope": "17O", "quadrupole_coupling_size_MHz": 6.13, "highest_NQR_line_MHz": 1.82}, "O12": {"Vzz_1e21_V_per_m2": 7.92, "asymmetry": 0.12, "isotope": "17O", "quadrupole_coupling_size_MHz": 4.9, "highest_NQR_line_MHz": 1.47}}}, "structure": {"cell": {"a": 8.653, "b": 16.926, "c": 8.468}, "sites": [["K", "4a", 0.0106, 0.0982, 0], ["K", "4a", 0.046, 0.856, 0.0261], ["K", "4a", 0.1763, 0.4914, 0.7239], ["Al", "4a", 0.13, 0.332, 0.1829], ["Al", "4a", 0.1501, 0.6607, 0.194], ["P", "4a", 0.1581, 0.2862, 0.8362], ["P", "4a", 0.2074, 0.6874, 0.8288], ["P", "4a", 0.2382, 0.9976, 0.7561], ["O", "4a", 0.0296, 0.294, 0.7095], ["O", "4a", 0.0395, 0.6614, 0.7933], ["O", "4a", 0.0785, 0.2936, 0.9993], ["O", "4a", 0.0883, 0.0297, 0.6912], ["O", "4a", 0.1278, 0.5599, 0.2254], ["O", "4a", 0.1753, 0.1326, 0.2599], ["O", "4a", 0.2099, 0.4248, 0.1535], ["O", "4a", 0.2161, 0.8454, 0.309], ["O", "4a", 0.2158, 0.1994, 0.8279], ["O", "4a", 0.2219, 0.6903, 0.011], ["O", "4a", 0.2261, 0.7743, 0.7732], ["O", "4a", 0.2349, 0.976, 0.929]], "relaxed_in": "r²SCAN", "starting_structure": "a measured one from the Crystallography Open Database"}, "ground_state": {"method": "r²SCAN", "program": "dft", "energy_above_hull_meV_per_atom": 0, "magnetic_order": "none"}, "notes_on_the_results": {"notes": ["By Löwdin's projections, Al1's p orbital along the axis of Vzz holds 0.37 electrons, and the two across it 0.38 each on average; Al2's p orbital along the axis of Vzz holds 0.39 electrons, and the two across it 0.38 each on average. These counts move charge from anions to cations, so they compare only between sites with like neighbours, and to about 0.03 electron. In our tests an imbalance of under 0.2 electron followed the gradient poorly."]}, "run_times": {"this_property": ["r²SCAN single point with electric field gradients (80 atoms, 36 k-points): 42 s on 16 vCPUs (AMD EPYC).", "r²SCAN single point (80 atoms, 36 k-points): 63 s on 16 vCPUs (AMD EPYC).", "Together these used 28 vCPU-minutes."]}}